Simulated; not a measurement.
{"formula": "NaCl5", "space_group": "Cm", "property": "electric field gradients and quadrupole couplings", "method": {"name": "r²SCAN+rVV10", "program": "dft", "known_error": "In our tests on 74 crystals, 83 quadrupole couplings of various elements lay typically 10% from the measured ones, and within 25% four times in five, though small ones can be far off."}, "notes": ["The gradients are for atoms at rest. Vzz is the tensor's principal value of largest size. A coupling is the size of eQVzz/h, for the isotope's tabulated quadrupole moment Q (Stone, IAEA, INDC(NDS)-0833, 2021). A site's number counts its element's sites in the structure's order.", "The remaining notes are on the crystal's structure and ground state.", "The gap of a halide in r²SCAN+rVV10 is typically 25 to 35% too narrow, by our tests."], "caution": "Some of these results are doubtful; see the notes after them.", "values": {"sites": {"Na": {"Vzz_1e21_V_per_m2": 1.02, "asymmetry": 0.96, "isotope": "23Na", "quadrupole_coupling_size_MHz": 2.58, "highest_NQR_line_MHz": 1.47}, "Cl1": {"Vzz_1e21_V_per_m2": 7.68, "asymmetry": 0.12, "Vzz_axis": "towards a neighbouring Cl", "isotope": "35Cl", "quadrupole_coupling_size_MHz": 15.2, "highest_NQR_line_MHz": 7.6}, "Cl2": {"Vzz_1e21_V_per_m2": 56.4, "asymmetry": 0.03, "Vzz_axis": "towards a neighbouring Cl", "isotope": "35Cl", "quadrupole_coupling_size_MHz": 111, "highest_NQR_line_MHz": 55.7}, "Cl3": {"Vzz_1e21_V_per_m2": 54.1, "asymmetry": 0.03, "Vzz_axis": "towards a neighbouring Cl", "isotope": "35Cl", "quadrupole_coupling_size_MHz": 107, "highest_NQR_line_MHz": 53.5}, "Cl4": {"Vzz_1e21_V_per_m2": 53.1, "asymmetry": 0.0, "Vzz_axis": "towards a neighbouring Cl", "isotope": "35Cl", "quadrupole_coupling_size_MHz": 105, "highest_NQR_line_MHz": 52.5}, "Cl5": {"Vzz_1e21_V_per_m2": 49.1, "asymmetry": 0.04, "Vzz_axis": "towards a neighbouring Cl", "isotope": "35Cl", "quadrupole_coupling_size_MHz": 97.0, "highest_NQR_line_MHz": 48.5}}}, "structure": {"cell": {"a": 9.076, "b": 3.9, "c": 9.032, "beta": 96.15}, "sites": [["Na", "2a", 0, 0, 0], ["Cl", "2a", 0.2967, 0, 1.0114], ["Cl", "2a", 0.408, 0, 0.6129], ["Cl", "2a", 0.5225, 0, 0.2366], ["Cl", "2a", 0.5875, 0, 0.7648], ["Cl", "2a", 0.7111, 0, 0.3857]], "relaxed_in": "r²SCAN+rVV10", "starting_structure": "a calculated one from the Alexandria database"}, "ground_state": {"method": "r²SCAN+rVV10", "program": "dft", "energy_above_hull_meV_per_atom": 76, "magnetic_order": "none"}, "notes_on_the_results": {"notes": ["By Löwdin's projections, Cl2's p orbital along the axis of Vzz holds 1.05 electrons, and the two across it 1.98 each on average; Cl3's p orbital along the axis of Vzz holds 1.09 electrons, and the two across it 1.97 each on average; Cl4's p orbital along the axis of Vzz holds 1.09 electrons, and the two across it 1.97 each on average. These counts move charge from anions to cations, so they compare only between sites with like neighbours, and to about 0.03 electron. In our tests such counts followed large changes of a gradient, but not always those of about 10%.", "Where the asymmetry is near 1, Vzz's sign and axis say little.", "The remaining notes are on the crystal's structure and ground state.", "The crystal's relaxation moved far from the starting structure."]}, "run_times": {"this_property": ["r²SCAN+rVV10 single point with electric field gradients (6 atoms, 240 k-points): 22 s on 4 vCPUs (Intel Xeon).", "r²SCAN+rVV10 single point (6 atoms, 240 k-points): 23 s on 4 vCPUs (Intel Xeon).", "Together these used 3.0 vCPU-minutes."]}}